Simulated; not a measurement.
{"formula": "Ir2FeSi", "space_group": "P4/mmm", "property": "magnetocrystalline anisotropy and orbital moments", "method": {"name": "r²SCAN with spin–orbit coupling, in the projected form, by second variation, summed by tetrahedra", "program": "dft", "known_error": "On 20 ferromagnetic metals in our tests, given their measured structures and orders, it had the measured easy direction for 16 and the anisotropy constant within a factor of two for 10, but another order can reverse its sign. r²SCAN has no unique form for spins that can tilt. On 60 random magnets with small cells, in the DFT code but with smearing, older PAW data and coarser k-meshes, the spin–orbit part in its multicollinear form, which we trust less, differed from the projected form's by a median of 21%, and had the other sign for 6. In the projected form, second variation came within 10% of self-consistent runs for 56 of the 58 of those that had both."}, "notes": ["With so heavy an element, second variation can be a third off a self-consistent result.", "The anisotropy is for 0 K, and includes the dipolar energy. We haven't tested the orbital moments against measurements.", "The remaining notes are on the crystal's structure and ground state.", "r²SCAN puts the magnetic metals Cr, Fe and Co too low in energy beside many of their compounds, so one that has been made can seem unstable, most of all where that element is among its competing phases.", "r²SCAN can give a metal moments that are too large, or that the real one lacks, and can choose the wrong order."], "values": {"anisotropy_constant_MJ_per_m3": 0.54, "anisotropy_energy_meV_per_magnetic_atom": 0.18, "easy_axis": "c", "direction_is_clear_of_the_k_point_error": true, "orbital_moments_μB": {"spins along c": {"Ir": 0.005, "Fe": 0.066}, "spins along a": {"Ir": 0.01, "Fe": 0.085}}}, "structure": {"cell": {"a": 2.826, "c": 6.644}, "sites": [["Ir", "2g", 0, 0, 0.2809], ["Fe", "1c", 0.5, 0.5, 0], ["Si", "1d", 0.5, 0.5, 0.5]], "relaxed_in": "r²SCAN", "starting_structure": "a calculated one from the Alexandria database"}, "ground_state": {"method": "r²SCAN", "program": "dft", "energy_above_hull_meV_per_atom": 77, "magnetic_order": "antiferromagnetic"}, "notes_on_the_results": {"notes": ["In the calculated order, spins are parallel out to 6.32 Å, and opposed in all of the Fe–Fe pairs at 6.64 Å and in all at 7.22 Å. The real crystal's pattern can be another.", "Spin–orbit coupling is added to the collinear state by second variation. In r²SCAN the spin moments within atomic spheres are Ir ±0.17, Fe ±3.33 μB.", "The easy axis is c. Spins at right angles to it, along a, cost 0.179 meV per magnetic atom more, so K = 0.54 MJ/m³, to within about 0.12 from the k-points and how they are summed.", "In meV per magnetic atom, the energy along a less that along c is made of +0.343 from spin–orbit coupling in second variation with smearing, +0.004 from removing the smearing and −0.168 from the dipolar fields between the atoms (without a sample's shape). Half the change in each element's spin–orbit energy is Ir +1.103, Fe −0.490, Si +0.004. That splits what two elements cause together equally between them, and would add up to the first part if second order were exact. Here the shares add up to +0.617, which is far from it, so they are at best a rough guide to which element causes the anisotropy.", "Orbital moments are means over a site's atoms, projected on orthogonalised (Löwdin) atomic orbitals, in second variation, and positive where parallel to the atom's spin.", "The dipolar part is summed over the spin density of the run without spin–orbit coupling. It leaves out each atom's field on itself, taking an atom to be all the points that lie nearest to it. With touching spheres as the atoms, it would be −0.167 meV per magnetic atom, in place of −0.168.", "In its projected form, r²SCAN sees the spin density only along the direction that is being tested, so a tilt of the spins away from that direction has no exchange field.", "By the DFT code's own check, second variation's spin–orbit part may be off even in sign, through terms of higher order in the coupling or too coarse a k-mesh.", "The finest k-mesh has 13,689 points. The directions' energies are summed on it by tetrahedra, which have no smearing but converge more slowly with the k-mesh. The density, the spin and orbital moments and the elements' shares have a Gaussian smearing of 0.1 eV. The PAW data and the cutoff, of 627 eV, are the defaults of the DFT code."]}, "run_times": {"this_property": ["r²SCAN single point (8 atoms, 507 k-points, spin-polarised): 15 s on 4 vCPUs (Intel Xeon).", "NumPy and SciPy, dipolar sum over the spin density: 3 s on 4 vCPUs (Intel Xeon).", "r²SCAN single point with force-theorem magnetic anisotropy, continued from the converged state, 2 runs (8 atoms, 507 k-points, spin-polarised): 3.9 min (4,056-point k-mesh for the non-self-consistent bands) and 8.0 min (13,689-point k-mesh for the non-self-consistent bands) on 4 vCPUs (Intel Xeon).", "Together these used 49 vCPU-minutes."]}}